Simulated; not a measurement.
{"formula": "Nb2CAs", "space_group": "P6_3/mmc", "property": "the elastic constants, and the bulk, shear and Young's moduli", "method": {"name": "small strains, starting from the crystal as relaxed in vdW-DF-cx", "program": "VASP 6.6.1", "run_in": "vdW-DF-cx", "as_run": ["VASP strained the relaxed crystal, in vdW-DF-cx."], "in_general": "The cell is strained slightly along each independent direction, its atoms are relaxed, and the elastic constants are read from the stresses, in the ground state's own method and magnetic order. The moduli are Hill's means for a dense polycrystal at 0 K. They say how a perfect crystal gives at first, and nothing of when it yields or breaks. Our DFT code, VASP or ABINIT gives the forces and stresses, and our own scripts fit the constants to them. Outside our DFT code they also relax the atoms, and they correct VASP's stress for its cutoff."}, "notes": ["VASP strained the relaxed crystal, in vdW-DF-cx."], "values": {"bulk_modulus_in_GPa": 220, "shear_modulus_in_GPa": 129, "Young's_modulus_in_GPa": 323}, "structure": {"cell": {"a": 3.311, "c": 11.902}, "sites": [["Nb", "4f", "1/3", "2/3", 0.5944], ["C", "2a", 0, 0, 0], ["As", "2c", "1/3", "2/3", 0.25]], "relaxed_in": "vdW-DF-cx", "starting_structure": "a calculated one from the Materials Project"}, "notes_on_the_results": {"notes": ["Elastic constants in GPa (atoms relaxed under strains of about 2%, x along a and y in the plane of a and b): C₁₁ = 350, C₁₂ = 119, C₁₃ = 174, C₃₃ = 356, C₄₄ = 180.", "A polycrystal, by Hill's mean: bulk modulus 220 GPa, shear modulus 129 GPa, Young's modulus 323 GPa, Poisson's ratio 0.26."]}, "run_times": {"this_calculation": ["The learned potential PET-OMat, finite-difference Hessian to precondition DFT's relaxation, 4 runs (8 atoms): 10 to 11 s each on 4 vCPUs (AMD EPYC), summing to 41 s.", "VASP, vdW-DF-cx relaxation in a fixed cell for the elastic constants, 4 runs (8 atoms, 2,400 k-points): from 5.4 min to 28 min (both of those: 3 steps) on 16 vCPUs (AMD EPYC), summing to 64 min.", "Together these used 17 vCPU-hours."]}}